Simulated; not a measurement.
{"formula": "YPO4", "space_group": "I4_1/amd", "property": "the electronic and static permittivities, Born charges and optical vibrations at Γ", "method": {"name": "the dielectric response, starting from the crystal as relaxed in r²SCANh", "program": "our DFT code", "run_in": "r²SCANh", "as_run": ["Our DFT code calculated the response to a field and the vibrations at Γ by perturbation theory in r²SCANh, for the relaxed crystal."], "by_quantity": ["birefringence: r²SCANh, of the electrons alone, at long wavelengths; in size", "refractive index: r²SCANh, of the electrons alone, at long wavelengths"], "in_general": "Perturbation theory gives the electronic permittivity and, except in most magnets, the Born charges. Where it can't take the ground state's functional, another stands in. Harmonic vibrations give the ions' part. Against measurements, r²SCAN's electronic permittivity was typically 5% off (HSE06's 2%), at worst 31% high or 66% low, and the top frequency 3%. Across 120 crystals, r²SCAN's static permittivity was typically 4% off below 20, and 21% above. Our DFT code gives the electrons' response and force constants. A repeat uses VASP. Our own scripts take slopes where runs give only forces or Berry phases, impose symmetry and sum rules, find the modes, and apply Gonze and Lee's formulas."}, "notes": ["Our DFT code calculated the response to a field and the vibrations at Γ by perturbation theory in r²SCANh, for the relaxed crystal."], "structure": {"origin_choice": 2, "cell": {"a": 6.892, "c": 6.012}, "sites": [["Y", "4a", 0, 0.75, 0.125], ["P", "4b", 0, 0.25, 0.375], ["O", "16h", 0, 0.0756, 0.2158]], "relaxed_in": "r²SCANh", "starting_structure": "a measured one from the Crystallography Open Database"}, "values": {"electronic_permittivity": 3.02, "static_permittivity": 8.3, "refractive_index": 1.739, "birefringence": 0.095, "lowest_optical_vibration_at_Γ_in_cm⁻¹": 119, "highest_vibration_at_Γ_without_the_longitudinal_shift_in_cm⁻¹": 1074, "highest_vibration_at_Γ_with_the_longitudinal_shift_in_cm⁻¹": 1202}, "notes_on_the_results": {"notes": ["Electronic permittivity ε∞, with the ions held: 2.91 in the plane of a and b and 3.25 along c, with a mean of 3.02. Well below the gap and above the vibrations, the mean gives a refractive index of 1.739, and the birefringence is 0.095, with the higher index for a field along c.", "Born charges in e, as means over directions: Y +3.89, P +3.73 (principal values +3.40, +3.40 and +4.37), O −1.90 (principal values −2.88, −1.78 and −1.06).", "Static permittivity, with the ions free and the cell held: 8.00 in the plane of a and b and 9.03 along c, with a mean of 8.34. Of the 5.32 that the ions add to the mean, 2.52 comes from the vibration at 224 cm⁻¹ (kinetic energy 48% Y, 41% O and 12% P), 1.59 from that at 303 cm⁻¹ (49% Y and 45% O) and 0.50 from that at 1004 cm⁻¹ (59% O and 41% P). The polar vibrations' mean frequency, weighted by what each adds and taken over inverse squares, is 273 cm⁻¹.", "Optical vibrations at Γ, without the longitudinal shift, run from 119 to 1074 cm⁻¹, and number 33. The lowest one's kinetic energy is 100% O, and the highest one's 54% O and 45% P. With the field that a long polar wave brings, the highest frequency in any direction is 1202 cm⁻¹."]}, "run_times": {"this_calculation": ["Our DFT code, r²SCANh DFPT Γ-point phonons with their ground state (12 atoms, 4×4×4 k-mesh): 8.3 min on 16 vCPUs (AMD EPYC).", "Our DFT code, r²SCANh single point (12 atoms, 3×3×3 k-mesh): 5 s on 16 vCPUs (AMD EPYC).", "Our DFT code, r²SCANh DFPT permittivity and Born charges with their ground state (12 atoms, 3×3×3 k-mesh): 2.6 min on 16 vCPUs (Intel Xeon).", "Together these used 2.9 vCPU-hours."]}}